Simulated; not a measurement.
{"formula": "Ga3AlAs4", "space_group": "P-43m", "property": "a dopant's or impurity's charge states, levels and formation energy", "of": {"defect": "interstitial Zn"}, "series": ["Guests between the atoms in Ga3AlAs4 (P-43m)", "Zn between the atoms in different crystals"], "results": {"r²SCAN": {"method": {"name": "r²SCAN supercell at one k-point, searched from several starting structures in PBEsol, corrected for its size, and set against HSE06's band edges, with the energies of the states that are stable or nearly so from a larger supercell of 96 atoms at four k-points", "program": "VASP 6.6.1 for the supercells and the alignment of the band edges, and our DFT code for the host's permittivities, gap in HSE06 and competing phases, with our own scripts for the search, the relaxations and the size correction", "known_error": "As it's run here, against 10 measured levels of interstitials (all in Si or Ge), this method was 0.08 eV off on average, or 7% of the gap (18% at worst), where guessing mid-gap is 27% off. Any that it didn't find in the gap (2) count as at its edge. That passed our mark. The tests of the method as it's run here weren't blind: the calculation, and our rules for which values count, were refined after results on those cases had been seen, though nothing was fitted to them. Formation energies were checked only for 8 interstitial 3d metals in Si, and were 0.43 eV (16%) from measured ones on average, and mostly too low.", "formation_energies": "They are VASP's, all shifted by under 0.01 eV, which is our DFT code's difference from it on single points at a charge of 0, each with its own elements. That is because VASP's PAW files here are lighter."}, "values": {"host_band_gap_in_HSE06_eV": 1.67, "stable_charges": [2, 0], "further_charges_may_be_stable": true, "transition_levels": [{"charges": "+2/0", "above_valence_band_eV": 0.77, "below_conduction_band_eV": 0.9}], "formation_energy_with_fermi_level_at_valence_band_top_eV": {"+2": 0.77, "+1": 1.69, "0": 2.32}, "formation_energy_with_fermi_level_in_mid_gap_eV": 2.32, "growth_for_these_energies": {"favours_the_defect": "most", "chemical_potentials_from_elements_at_0_K_eV": {"Zn": 0.0}, "in_equilibrium_with": ["elemental Zn"]}, "capture_of_a_carrier": {"check_of_the_relaxation_energy": {"method": "r²SCAN in VASP, on its own structures, corrected for each cell's size", "in_the_first_supercell_at_one_k_point_eV": 0.11, "in_96_atoms_with_four_k_points_eV": 0.11}, "charge_before": 1, "captures": "hole", "zero_phonon_line_eV": 0.92, "relaxation_energy_eV": 0.11, "mean_phonon_energy_meV": null, "huang_rhys_factor": null, "classical_barrier_to_nonradiative_capture_eV": null, "emission_peak_if_radiative_eV": 0.81, "emission_width_at_300_K_eV": 0.18}}, "bader_charges": {"method": "Bader's partition of r²SCAN's density in our DFT code, on VASP's structures and spins, in units of e. They are usually much smaller than formal charges.", "by_the_cell's_charge": {"+2": {"guest": 0.64, "nearest_neighbours": [{"element": "Ga", "count": 4, "mean_charge": 0.77, "in_the_perfect_crystal": 0.77}, {"element": "Al", "count": 2, "mean_charge": 2.09, "in_the_perfect_crystal": 2.1}, {"element": "As", "count": 4, "mean_charge": -1.12, "in_the_perfect_crystal": -1.1}]}, "0": {"guest": 0.53, "nearest_neighbours": [{"element": "Ga", "count": 1, "mean_charge": 0.25, "in_the_perfect_crystal": 0.77}, {"element": "As", "count": 4, "mean_charge": -1.11, "in_the_perfect_crystal": -1.1}]}}}, "second_code": {"method": "Our DFT code repeated the stable states in r²SCAN as single points on VASP's structures and spins, with its own PAW files and its own energies of the elements. It then searched each for a lower electronic state, with the spin free and the atoms held. The structures, the band edges, any change in a larger supercell and any hydrogen-like estimate are taken from the first calculation, so those aren't checked.", "levels_above_valence_band": {"(+2/0)": {"VASP_eV": 0.77, "dft_eV": 0.79, "difference_as_percent_of_the_gap": 1.1}}, "formation_energy_from_the_elements_in_mid_gap": {"VASP_eV": 2.31, "dft_eV": 2.32, "difference_as_percent": 0.0}, "search_by_charge": {"+2": "It found no state more than 0.05 eV lower.", "0": "It found no state more than 0.05 eV lower."}}, "g0w0": {"method": "Our DFT code ran G₀W₀ from r²SCAN, without spin–orbit coupling, on the host's own cell, with a k-mesh of 3×3×3, and on the defect's closed shells, with the supercell's 48 sites and one k-point. A closed shell's quasiparticle gives the level with the atoms held, and our own code corrects that for the cell's size, taking its charge as a point. VASP's energy of the relaxation that follows is added where an electron leaves, and subtracted where one arrives. A level that takes several electrons at once is the mean of its steps. These levels weren't converged in the cell's size or checked against measurements, and a d or f level can depend strongly on the functional from which G₀W₀ starts.", "host's_gap_eV": 1.77, "levels": {"(+2/0)": {"r²SCAN's_level_as_percent_of_HSE06's_gap": 46, "G₀W₀'s_level_above_its_valence_band_eV": 0.86, "as_percent_of_its_gap": 49, "steps": [{"from_charge": 2, "to_charge": 1, "G₀W₀'s_level_with_the_atoms_held_eV": 1.13, "r²SCAN's_relaxation_energy_eV": 0.06}, {"from_charge": 0, "to_charge": 1, "G₀W₀'s_level_with_the_atoms_held_eV": 0.31, "r²SCAN's_relaxation_energy_eV": 0.43, "change_in_a_larger_supercell_eV": -0.1, "doubt": "The guest has a host atom's site at a charge of 0 but not at +1, so this relaxation energy includes that rearrangement."}]}}}}, "HSE06": {"method": {"name": "HSE06 supercell at one k-point, with the atoms relaxed from where r²SCAN left them after a search in PBEsol, and corrected for its size, with r²SCAN's changes of energy in a larger supercell of 96 atoms at four k-points", "program": "Our DFT code, after the semilocal runs in VASP 6.6.1, with our own scripts for the search, the relaxations and the size correction", "known_error": "As it's run here, against 9 measured levels of interstitials (all in Si or Ge), this method was 0.13 eV off on average, or 12% of the gap (28% at worst), where guessing mid-gap is 26% off. Any that it didn't find in the gap (2) count as at its edge. That missed our pass mark, since it lacked over a fifth of the levels. It gave no value for 1 more. The tests of the method as it's run here weren't blind: the calculation, and our rules for which values count, were refined after results on those cases had been seen, though nothing was fitted to them."}, "values": {"host_band_gap_eV": 1.67, "stable_charges": [2, 0], "further_charges_may_be_stable": true, "transition_levels": [{"charges": "+2/0", "above_valence_band_eV": 0.84, "below_conduction_band_eV": 0.83}]}}, "DD-RSH-CAM": {"method": {"name": "DD-RSH-CAM supercell at one k-point, with the atoms relaxed from where r²SCAN left them after a search in PBEsol, and corrected for its size, with r²SCAN's changes of energy in a larger supercell of 96 atoms at four k-points", "program": "Our DFT code, after the semilocal runs in VASP 6.6.1, with our own scripts for the search, the relaxations and the size correction", "known_error": "As it's run here, against 9 measured levels of interstitials (all in Si or Ge), this method was 0.23 eV off on average, or 20% of the gap (54% at worst), and mostly too high, where guessing mid-gap is 26% off. Any that it didn't find in the gap (2) count as at its edge. That missed our pass mark, since it lacked over a fifth of the levels. It gave no value for 1 more. The tests of the method as it's run here weren't blind: the calculation, and our rules for which values count, were refined after results on those cases had been seen, though nothing was fitted to them."}, "values": {"host_band_gap_eV": 1.89, "stable_charges": [2, 0], "further_charges_may_be_stable": true, "transition_levels": [{"charges": "+2/0", "above_valence_band_eV": 0.94, "below_conduction_band_eV": 0.95}]}}}, "formation_energy_from_the_elements_in_mid_gap": {"about": "The guest comes from its element at 0 K, and any atom that it replaces returns to its own, so no compound limits their chemical potentials. The Fermi level is in the middle of HSE06's gap, and each method has its own lowest charge there. The elements have r²SCAN's structures and magnetic orders in each method, but for weak moments and moves worth under 0.05 eV, and any change that r²SCAN found in a larger supercell is added in each. Unless it's noted otherwise, the r²SCAN and rev-vdW-DF2 values are VASP's, shifted by our DFT code's difference from it on single points in r²SCAN. The HSE06 value comes from the same code and supercells as its levels, with no dispersion forces. The rev-vdW-DF2 value comes from single points in VASP on r²SCAN's structures and spins, at each charge within 0.5 eV of the lowest in r²SCAN. HSE06's and rev-vdW-DF2's formation energies haven't been checked against measurements. The charge in mid-gap is 0 in r²SCAN, +2 in HSE06, 0 in rev-vdW-DF2.", "r²SCAN": {"program": "VASP, shifted towards our DFT code", "charge": 0, "energy_eV": 2.32}, "HSE06": {"program": "our DFT code", "charge": 2, "energy_eV": 2.28, "by_charge_with_fermi_level_at_valence_band_top_eV": {"+2": 0.61, "0": 2.29}}, "rev-vdW-DF2": {"program": "VASP, shifted towards our DFT code", "charge": 0, "energy_eV": 2.03}, "agreement": {"on_the_sign": "they agree", "spread_eV": 0.29, "spread_as_percent_of_the_mean_size": 13}}, "explaining_quantities": {"about": "These are for the first supercell, and the charges that came out stable, except those whose energy is only an estimate. Each functional relaxes from the last one's structure, and stops once it's predicted to gain under 8 meV more (16 in r²SCAN, after its first step), so distances may be a few hundredths of an Å off its own minimum, or still the last one's. One k-point can split bonds that should be equal, by as much as 6% for a soft centre in a narrow gap, and so a splitting of that size doesn't show a real distortion. A guest's move off its site may be false too. Orbitals are Kohn–Sham ones at the supercell's one k-point, which misses the band edges, and count from that functional's own valence-band top with no correction for the cell's charge, so they aren't transition levels. The nearest atoms needn't all be bonded.", "host_band_edges_on_r²SCAN's_structure_with_the_mean_potentials_aligned": {"r²SCAN": {"valence_band_top_eV": 0.0, "conduction_band_bottom_eV": 1.28}, "HSE06": {"valence_band_top_eV": -0.18, "conduction_band_bottom_eV": 1.49}}, "host_static_permittivity_in_r²SCAN_principal_values": [12.6, 12.6, 12.6], "r²SCAN": {"moments_and_shares": "within VASP's atomic spheres", "by_charge": {"+2": {"no_atom_moved_in_this_functional": true, "nearest_atoms_Å": {"As": [2.48, 2.51, 2.53, 2.53], "Al": [2.88, 2.96], "Ga": [2.89, 2.93, 2.94]}, "largest_move_of_a_host_atom_Å": 0.15, "the_cell's_moment_μB": 0, "highest_filled_orbital": {"eV": -0.71, "percent_on_the_guest": 0}, "lowest_empty_orbital": {"eV": 1.08, "percent_on_the_guest": 24}}, "0": {"nearest_atoms_Å": {"As": [2.35, 2.53, 2.6, 2.6], "Ga": [2.52]}, "largest_move_of_a_host_atom_Å": 2.25, "the_cell's_moment_μB": 0, "highest_filled_orbital": {"eV": 0.25, "percent_on_the_guest": 3}, "lowest_empty_orbital": {"eV": 1.94, "percent_on_the_guest": 2}}}}, "HSE06": {"moments_and_shares": "Hirshfeld's and Voronoi's, in our DFT code", "by_charge": {"+2": {"nearest_atoms_Å": {"As": [2.49, 2.51, 2.52, 2.52], "Al": [2.95], "Ga": [2.91, 2.91, 2.93, 2.94]}, "largest_move_of_a_host_atom_Å": 0.14, "the_cell's_moment_μB": 0, "highest_filled_orbital": {"eV": -0.75, "percent_on_the_guest": 1}, "lowest_empty_orbital": {"eV": 1.49, "percent_on_the_guest": 17}}, "0": {"nearest_atoms_Å": {"As": [2.35, 2.54, 2.61, 2.61], "Ga": [2.53]}, "largest_move_of_a_host_atom_Å": 2.24, "the_cell's_moment_μB": 0, "highest_filled_orbital": {"eV": 0.31, "percent_on_the_guest": 3}, "lowest_empty_orbital": {"eV": 2.27, "percent_on_the_guest": 2}}}}, "DD-RSH-CAM": {"moments_and_shares": "Hirshfeld's and Voronoi's, in our DFT code", "by_charge": {"+2": {"nearest_atoms_Å": {"As": [2.49, 2.51, 2.52, 2.53], "Al": [2.95], "Ga": [2.91, 2.91, 2.93, 2.94]}, "largest_move_of_a_host_atom_Å": 0.14, "the_cell's_moment_μB": 0, "highest_filled_orbital": {"eV": -0.74, "percent_on_the_guest": 0}, "lowest_empty_orbital": {"eV": 1.62, "percent_on_the_guest": 16}}, "0": {"nearest_atoms_Å": {"As": [2.36, 2.55, 2.61, 2.62], "Ga": [2.55]}, "largest_move_of_a_host_atom_Å": 2.24, "the_cell's_moment_μB": 0, "highest_filled_orbital": {"eV": 0.38, "percent_on_the_guest": 3}, "lowest_empty_orbital": {"eV": 2.31, "percent_on_the_guest": 2}}}}}, "structure": {"host": {"relaxed_in": "r²SCAN", "relaxed_by": "our DFT code", "cell": {"a": 5.671}, "sites": [["Ga", "3c", 0, 0.5, 0.5], ["Al", "1a", 0, 0, 0], ["As", "4e", 0.2498, 0.2498, 0.2498]], "starting_structure": "an ordered model of a disordered alloy, made by putting other elements into a structure from the Materials Project or the Crystallography Open Database and relaxing it with the learned potential PET-OMat"}, "defect_in_r²SCAN": {"supercell_vectors_Å": [[-5.671, -5.671, 5.671], [-5.671, 5.671, 5.671], [-5.671, 0.0, -11.342]], "the_16_nearest_atoms_from_the_guest_by_charge_Å": {"+2": [["As", -1.42, 1.44, 1.44], ["As", -1.42, -1.46, -1.46], ["As", 1.5, -1.47, 1.41], ["As", 1.49, 1.41, -1.47], ["Al", -2.88, -0.01, -0.02], ["Ga", 0.05, -0.02, 2.89], ["Ga", 0.04, 2.89, -0.02], ["Ga", 0.04, -2.93, -0.03], ["Ga", 0.03, -0.02, -2.94], ["Al", 2.96, -0.02, -0.02], ["As", -1.4, 4.23, -1.45], ["As", -4.23, 1.41, -1.46], ["As", -4.25, -1.45, 1.4], ["As", 1.48, 4.24, 1.41], ["As", -1.38, -1.45, 4.26], ["As", 1.48, 1.41, 4.24]], "0": [["As", -1.37, 1.39, -1.31], ["Ga", 1.4, -1.41, 1.56], ["As", 1.53, -1.57, -1.27], ["As", -1.32, -1.55, 1.62], ["As", 1.53, 1.32, 1.63], ["Ga", -2.7, -0.11, -2.66], ["Ga", 0.12, 2.74, -2.67], ["Al", -2.73, 2.73, 0.19], ["Ga", 2.94, -0.17, -2.65], ["Ga", 0.12, -3.0, -2.66], ["Al", 2.95, 2.71, 0.23], ["Al", -2.7, -2.98, 0.19], ["Ga", -2.71, -0.14, 3.04], ["Ga", 0.12, 2.71, 3.06], ["Al", 2.98, -2.99, 0.18], ["Ga", 3.07, -0.03, 3.13]]}}}, "notes": {"on all the methods": ["Charges from +2 to 0 were calculated, in a supercell of 48 atoms whose images lie 9.8 Å apart. There, at one mean-value k-point, away from Γ, VASP relaxed 93 defect structures with PBEsol, and then, with r²SCAN, the best at each charge that the defect held. A relaxation stops, often at its first step in the second functional, once it is predicted to gain under 4 meV more in the first or 8 meV in the second (16 after its first step), and that gain is counted. One that runs out of steps may have up to 50 meV left. The size correction (after Kumagai and Oba) uses a static permittivity of 12.6. Of the structures in PBEsol, 72 began from random places, at charges of +2, +1 and 0. An earlier best structure at each such charge was also relaxed further in PBEsol, towards a tolerance of 0.2 meV. Where PBEsol left other forms near the best there, the lowest few were relaxed in r²SCAN too. Last, two in PBEsol began from the best structure of a nearby charge. That stage, with its finds carried to nearby charges, lowered the first supercell's own state by 0.49 eV at 0.", "No run was made at a negative charge, since the search stops where PBEsol shows no level of the defect's own for more electrons, so such a state isn't ruled out.", "Only its likeliest places and some random ones were calculated, so a lower one may have been missed.", "A guest that takes a host atom's site, and leaves that atom between the others, can count as this defect too, but the search often misses such forms. The values aren't compared with those of the two as separate defects, which may cost less.", "At a charge of 0 it has in effect taken one Ga's site in the first supercell, so the atom without a site is the host's.", "Only the nearest neighbours are listed, so longer bonds may be left out.", "Every value leaves out spin–orbit coupling, which in r²SCAN narrows the host's gap by 0.10 eV (8%).", "The host was relaxed with its symmetry kept. On a coarser k-mesh that both codes took, VASP's gap with the supercell's PAW files differs from our DFT code's in HSE06 by −0.017 eV (−1.0%), and in DD-RSH-CAM by −0.084 eV (−4.5%). The conduction-band bottom is set by our DFT code's gap, so depths below it from VASP's cells would change by as much against VASP's own.", "DD-RSH-CAM's share of exact exchange comes from the electronic permittivity in r²SCAN, and wasn't made self-consistent. Fitted to the screening in the random-phase approximation on r²SCAN's bands, its inverse range is 1.20 Å⁻¹.", "The search can still miss a lower structure. In 91 settled defects of a random sample, twelve further random starting structures at each charge that they held lowered the least energy at some Fermi level by over 0.1 eV in 11, in r²SCAN's first supercell. The median of those falls was 0.4 eV (17% of the gap), and the largest 1.9 eV. Counting unstable charges too, 27 of 424 states fell by over 0.1 eV. This record's search had one more round than was tested there, and how often that still misses a structure wasn't measured.", "At a charge of 0, the search's last stage replaced its earlier state, for a gain of under 0.5 eV. That earlier state could still be the lower in a larger supercell or a hybrid.", "To scale any error here, 0.1 eV is 6% of this crystal's gap in HSE06. The tests and other runs of ours that the methods' notes cite mostly used earlier builds of the programs."], "on r²SCAN": ["Aligned by the mean electrostatic potential, HSE06's valence-band top lies 0.18 eV below r²SCAN's, and its conduction-band bottom 0.21 eV above r²SCAN's, whose gap is 1.28 eV with the supercell's settings. Unless it is said below, a deep level stays put while those edges move, so its depth changes by that edge's shift.", "With r²SCAN, VASP also relaxed the states that are stable or nearly so in a larger supercell, of 96 atoms whose images lie 13.9 Å apart, and corrected them likewise. That changed their energies by −0.02 eV at +2, −0.01 eV at +1 and −0.11 eV at 0. In that cell they and the perfect crystal were last relaxed with four k-points in place of one, which by itself changed their energies by up to 0.04 eV. The results include those changes, while the structures and the relaxation that follows a capture are the first cell's. Any other charge takes the change of the nearest one that was repeated. Counting from the valence-band top, the first cell alone gave (+2/0) at 0.82 eV. A still larger cell might move the formation energy by up to as much again, either way.", "The level (+2/0) takes more than one electron at once (negative U), and there the charge +1 lies 0.15 eV higher.", "At a charge of +2, it has 4 As at 2.48 to 2.53 Å, 2 Al at 2.88 to 2.96 Å and 4 Ga at 2.89 to 2.94 Å. At a charge of 0, it has 4 As at 2.35 to 2.60 Å and 1 Ga at 2.52 Å, and one Ga atom has moved 2.2 Å away from it.", "At a charge of +1 the defect can capture a hole from the valence-band top, which frees 0.92 eV. The atoms then move, by 1.5 amu^½ Å in mass-weighted distance, and give 0.11 eV to phonons, so the emission peaks at 0.81 eV. Of that relaxation, 0.04 eV is the correction for the cell's size, mostly for the ions' polarisation beyond it. The motion and its forces are only those within the cell. They relax too little within the cell for the phonons' energy to be told from noise, but by a classical estimate the band is 0.18 eV wide at half its height at 300 K. As it came, that energy is 29 meV, for a Huang–Rhys factor of 3.9, which is only for information. The two states' parabolas cross 1.5 eV up, which is the classical barrier to capture without light. Any error in HSE06's gap passes into these energies. This capture is at the level (+2/+1), 0.92 eV above the valence-band top and 0.75 eV below the conduction-band bottom. That isn't among the levels above, since the state at a charge of +1 misses being stable by 0.15 eV where it comes nearest. In that state, with one unpaired electron, it has 4 As at 2.54 Å, 2 Al at 2.87 Å and 4 Ga at 2.89 to 2.93 Å. With so little relaxation the barrier can't be told from noise either. In our tests of an earlier version of this method in GaN, emission peaks were 0.15 to 0.9 eV too low, or 4 to 26% of its gap.", "The chemical potentials rest on energies at 0 K in r²SCAN, by our DFT code, of the elements, the host and any competing phases, each relaxed within its symmetry and searched for lower magnetic states in small cells. Those phases were picked from lists of known and predicted crystals by earlier calculations and learned potentials' estimates, so one may have been missed. Unmeasured cells that seem to be only the host with a little of the guest weren't counted."], "on HSE06": ["Our DFT code then relaxed the perfect cell and three of the defect's structures in HSE06, on the same lattice. The perfect cell's atoms hardly moved. The valence-band top and the gap of 1.67 eV are HSE06's by our DFT code for the crystal's own cell, whose atoms were relaxed likewise, but on a k-mesh and with its symmetry kept. That hardly changed the gap.", "At each structure's end our DFT code searched for a lower electronic state, with the net spin free. The atoms were held in that search, so it can miss a state that is lower only once they have moved. For the states that count it found none more than 0.03 eV lower.", "With r²SCAN, VASP also relaxed the states that are stable or nearly so in a larger supercell, of 96 atoms whose images lie 13.9 Å apart, and corrected them likewise. That changed their energies by −0.02 eV at +2, −0.01 eV at +1 and −0.11 eV at 0. In that cell they and the perfect crystal were last relaxed with four k-points in place of one, which by itself changed their energies by up to 0.04 eV. HSE06 wasn't run in that cell, and its energies at those charges are given the same changes. Any other charge takes the change of the nearest one that was repeated.", "As the Fermi level rises through the gap, the defect's charge goes from +2 to 0. (+2/0) lies 0.84 eV above the valence-band top and 0.83 eV below the conduction-band bottom. It takes more than one electron at once (negative U), and there the charge +1 lies 0.19 eV higher. No negative state was found to be stable in the gap.", "Counting from the valence-band top, the study from r²SCAN's energies, in the same gap, has (+2/0) at 0.77 eV.", "At a charge of +2, it has 4 As at 2.49 to 2.52 Å, 2 Al at 2.90 to 2.95 Å and 4 Ga at 2.91 to 2.94 Å. At a charge of 0, it has 4 As at 2.35 to 2.61 Å and 1 Ga at 2.53 Å, and one Ga atom has moved 2.2 Å away from it.", "The defect's own relaxation in HSE06 gained 0.01 eV at +2, 0.00 eV at +1 and 0.01 eV at 0.", "The following capture's numbers are only for information, and aren't settled, since one of its two states isn't counted as stable. At a charge of +1 the defect can capture an electron from the conduction-band bottom, which frees 1.02 eV. The atoms then rearrange, by 28.4 amu^½ Å in mass-weighted distance, and give 0.65 eV to phonons, so the emission peaks at 0.37 eV. Of that relaxation, 0.02 eV is the correction for the cell's size, mostly for the ions' polarisation beyond it. The motion and its forces are only those within the cell. An atom moves by 1.5 Å or more, even to the nearest copy of the final structure. Any error in HSE06's gap passes into these energies. So this capture's relaxation probably includes a step from one well to another, which one pair of parabolas doesn't describe, and no phonon energy, Huang–Rhys factor, barrier or width is given. This capture is at the level (+1/0), 0.65 eV above the valence-band top and 1.02 eV below the conduction-band bottom. That isn't among the levels above, since the state at a charge of +1 misses being stable by 0.19 eV where it comes nearest. In that state, with one unpaired electron, it has 4 As at 2.54 Å, 2 Al at 2.87 Å and 4 Ga at 2.89 to 2.93 Å. The guest has a host atom's site at a charge of 0 but not at +1, so the zero-phonon line and any relaxation energy include that rearrangement, which a capture may not bring about."], "on DD-RSH-CAM": ["Our DFT code then relaxed the perfect cell and three of the defect's structures in DD-RSH-CAM, on the same lattice. The perfect cell's atoms moved by up to 0.01 Å, which gained 0.01 eV, and the defect's structures were given the same moves beforehand. The valence-band top and the gap of 1.89 eV are DD-RSH-CAM's by our DFT code for the crystal's own cell, whose atoms were relaxed likewise, but on a k-mesh and with its symmetry kept. That widened the gap by 0.01 eV. DD-RSH-CAM's share of exact exchange falls from 100% at short range to 9% at long range, which is the inverse of the crystal's electronic permittivity, and is half way between at 0.4 Å.", "At each structure's end our DFT code searched for a lower electronic state, with the net spin free. The atoms were held in that search, so it can miss a state that is lower only once they have moved. For the states that count it found none more than 0.03 eV lower.", "With r²SCAN, VASP also relaxed the states that are stable or nearly so in a larger supercell, of 96 atoms whose images lie 13.9 Å apart, and corrected them likewise. That changed their energies by −0.02 eV at +2, −0.01 eV at +1 and −0.11 eV at 0. In that cell they and the perfect crystal were last relaxed with four k-points in place of one, which by itself changed their energies by up to 0.04 eV. DD-RSH-CAM wasn't run in that cell, and its energies at those charges are given the same changes. Any other charge takes the change of the nearest one that was repeated.", "As the Fermi level rises through the gap, the defect's charge goes from +2 to 0. (+2/0) lies 0.94 eV above the valence-band top and 0.95 eV below the conduction-band bottom. It takes more than one electron at once (negative U), and there the charge +1 lies 0.17 eV higher. No negative state was found to be stable in the gap.", "Counting from the valence-band top, the study from r²SCAN's energies, in HSE06's gap of 1.7 eV, has (+2/0) at 0.77 eV. That puts (+2/0) 0.90 eV below HSE06's conduction-band bottom.", "At a charge of +2, it has 4 As at 2.49 to 2.53 Å, 2 Al at 2.90 to 2.95 Å and 4 Ga at 2.91 to 2.94 Å. At a charge of 0, it has 4 As at 2.36 to 2.62 Å and 1 Ga at 2.55 Å, and one Ga atom has moved 2.2 Å away from it.", "The defect's own relaxation in DD-RSH-CAM gained 0.01 eV at +2, 0.01 eV at +1 and 0.02 eV at 0.", "The following capture's numbers are only for information, and aren't settled, since one of its two states isn't counted as stable. At a charge of +1 the defect can capture a hole from the valence-band top, which frees 1.11 eV. The atoms then move, by 1.3 amu^½ Å in mass-weighted distance, and give 0.09 eV to phonons, so the emission peaks at 1.02 eV. Of that relaxation, 0.04 eV is the correction for the cell's size, mostly for the ions' polarisation beyond it. The motion and its forces are only those within the cell. They relax too little within the cell for the phonons' energy to be told from noise, but by a classical estimate the band is 0.16 eV wide at half its height at 300 K. As it came, that energy is 30 meV, for a Huang–Rhys factor of 3.0, which is only for information. The two states' parabolas cross 2.9 eV up, which is the classical barrier to capture without light. Any error in DD-RSH-CAM's gap passes into these energies. This capture is at the level (+2/+1), 1.11 eV above the valence-band top and 0.78 eV below the conduction-band bottom. That isn't among the levels above, since the state at a charge of +1 misses being stable by 0.17 eV where it comes nearest. In that state, with one unpaired electron, it has 4 As at 2.54 Å, 2 Al at 2.89 Å and 4 Ga at 2.90 to 2.94 Å."]}, "run_times": ["HSE06 single point, with a search for lower states, in our DFT code, 2 runs (48 to 49 atoms): 70 to 113 s each on 8 vCPUs (AMD EPYC).", "HSE06 relaxation, with a search for lower states, in our DFT code, 5 runs (48 to 49 atoms): 70 to 440 s each on 8 vCPUs (AMD EPYC, Intel Xeon).", "HSE06 band edges of the host in our DFT code (8 atoms): 5 s on 16 vCPUs (AMD EPYC).", "HSE06 relaxation of the host's own cell in our DFT code (8 atoms): 14 s on 8 vCPUs (AMD EPYC).", "HSE06 band edges of the host in our DFT code (8 atoms): 12 s on 8 vCPUs (AMD EPYC).", "DD-RSH-CAM single point, with a search for lower states, in our DFT code, 2 runs (48 to 49 atoms): 88 to 141 s each on 8 vCPUs (AMD EPYC).", "DD-RSH-CAM relaxation, with a search for lower states, in our DFT code, 4 runs (48 to 49 atoms): 105 to 796 s each on 8 vCPUs (AMD EPYC, Intel Xeon).", "DD-RSH-CAM band edges of the host in our DFT code (8 atoms): 8 s on 16 vCPUs (AMD EPYC).", "DD-RSH-CAM relaxation of the host's own cell in our DFT code (8 atoms): 29 s on 8 vCPUs (Intel Xeon).", "DD-RSH-CAM band edges of the host in our DFT code (8 atoms): 76 s on 8 vCPUs (Intel Xeon).", "HSE06 single point of a reference in our DFT code (2 atoms): 15 s on 8 vCPUs (AMD EPYC).", "r²SCAN single point, with a search for lower states, in our DFT code, 3 runs (48 to 49 atoms): 27 to 72 s each on 8 vCPUs (AMD EPYC, Intel Xeon).", "r²SCAN single point of a reference in our DFT code (2 atoms): 4 s on 8 vCPUs (AMD EPYC).", "G₀W₀ of the host in our DFT code (8 atoms): 9 s on 16 vCPUs (AMD EPYC).", "G₀W₀ of a doped supercell in our DFT code, 2 runs (49 atoms): 42 to 65 s each on 16 vCPUs (AMD EPYC)."]}